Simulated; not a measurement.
{"formula": "Yb4Mg4Fe3H22", "space_group": "P-43m", "property": "lattice thermal conductivity", "of": {"temperature_K": 300}, "method": {"name": "harmonic phonons by finite displacements in r²SCAN", "program": "Our DFT code for the forces and phonopy 4.13 for the interpolation, with our own scripts for the force constants and sums", "known_error": "In our tests of r²SCAN, 11 of 136 crystals with a measured structure had an imaginary mode, and in 7 crystals whose lowest mode was at 20i to 73i cm⁻¹, VASP's lay within 9 cm⁻¹ of it."}, "notes": ["The electrons are smeared by 0.15 eV, which weakens any anomaly that comes from the Fermi surface.", "In a metal an imaginary mode can depend on the functional: in our test on a compound without moments, one of about 70i cm⁻¹ in r²SCAN was a real 75 in PBEsol.", "The k-points can move a metal's low modes far: in our tests a denser mesh raised one by half in one metal, and made a large imaginary one real in another.", "The values leave out spin–orbit coupling.", "The remaining notes are on the crystal's structure and ground state.", "r²SCAN binds trivalent Yb too weakly, by about 0.6 eV for each Yb atom beyond its usual error, and divalent YbCl₂ by 0.4, in our tests against measurement."], "caution": "Some of these results are doubtful; see the notes after them.", "values": {"conductivity_W_per_m_K": null}, "structure": {"cell": {"a": 6.573}, "sites": [["Yb", "4e", 0.2078, 0.2078, 0.2078], ["Mg", "4e", 0.712, 0.712, 0.712], ["Fe", "3c", 0, 0.5, 0.5], ["H", "4e", 0.8745, 0.8745, 0.8745], ["H", "6g", 0.2382, 0.5, 0.5], ["H", "12h", 0.2597, 0.5, 0]], "relaxed_in": "r²SCAN", "starting_structure": "a calculated one from the Materials Project"}, "ground_state": {"method": "r²SCAN", "program": "our DFT code", "energy_above_hull_meV_per_atom": 0, "magnetic_order": "none"}, "notes_on_the_results": {"notes": ["No conductivity was calculated, since the Boltzmann equation needs every phonon to be real.", "There are imaginary modes at 2 of the 4 wavevectors that were calculated. The lowest calculated mode is 60i cm⁻¹ at Γ. It has 50% of its kinetic energy on H and 41% on Fe. H moves furthest. So the crystal, as calculated, would distort at 0 K, unless zero-point motion prevents it. Heat can make such a structure stable, which harmonic phonons can't show.", "The remaining notes are on the crystal's structure and ground state.", "r²SCAN puts ytterbium's filled 4f states too high, which often closes a gap. In that functional the crystal's electrons nearly fill whole bands, so the real one may well be a semiconductor.", "Spin–orbit coupling takes the ground state's density of states at the Fermi level from 0.16 to 2.80 per eV per atom. So large a change may come from a sharp peak, and is then unreliable."]}, "run_times": {"this_property": ["Our DFT code, r²SCAN single point (33 atoms, 128 k-points): 29 s on 4 vCPUs (AMD EPYC).", "Our DFT code, r²SCAN single point, 83 runs: from 18 s (33 atoms, 128 k-points) to 3.6 min (66 atoms, 216 k-points) on 16 vCPUs (AMD EPYC), summing to 1.8 h.", "phonopy, phonon spectrum and thermal properties from given force constants (33 atoms): 2 s on 4 vCPUs (AMD EPYC).", "phonopy, phonon density of states from given force constants (33 atoms): 2 s on 4 vCPUs (AMD EPYC).", "Together these used 29 vCPU-hours."]}}